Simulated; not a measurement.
{"material": "amorphous C₅₁H₂₉Si₁₅O₅ at 2.197 g/cm³", "family": "covalent amorphous films", "design": {"base": "C", "second": "Si", "second_percent": 15, "third": "H", "third_percent": 29, "fourth": "O", "fourth_percent": 5, "packing": 87}, "nominal_atomic_percent": {"C": 51.0, "H": 29.0, "O": 5.0, "Si": 15.0}, "method": "Learned potentials (NEPs) cooled 6 melts of about 124 atoms (starting temperature 3800 to 4000 K) at 8.3 to 35 K/ps, at the design's density. Of several coolings of each, the amorphous one of lowest energy was annealed by the learned potential PET-MAD. The amorphous ones were 6 from NEP89. r²SCAN+rVV10 then relaxed each glass's atoms at 0 K. Springs hindered gas molecules from forming while it was hot, and O from bonding to C or H. The density is an input. So fast a quench leaves far more dangling bonds than a real film has, and the composition may really crystallise or unmix. VASP then calculated the cells in r²SCAN+rVV10 at one k-point, without spin. A cell counts as relaxed if no force is over 0.15 eV/Å. A learned potential proposes how the ions follow a strain or a field, and directions in which it slides are pinned. That can leave one cell's modulus a fifth too high. The moduli are Voigt's averages, an upper bound. Neighbours are counted within 0.4 Å of the sum of their covalent radii but not across four-membered rings, and their means are over the atoms other than hydrogen. The mean bond length averages each kind of bond's median, and leaves out bonds to hydrogen. The formation energy is from the elements' crystals and molecules, whose runs had their own cutoff and k-meshes, with no correction. The electrons' responses are plain r²SCAN's. The spectrum is of independent electrons on a finer mesh, with the empty bands raised by HSE06's shift. The index is at 633 nm, from ε∞ in a finite field, with that spectrum's dispersion. A defect's absorption can pull a cell's index below √ε∞.", "check_against_measurements": {"summary": "Against measurements on deposited films, at their measured densities, this method's mean error, and its root-mean-square error in a change, were: Young's modulus 15% high and 31% (9 cases, and 4 with no value); index 31% high and 76% (10 cases, and 7 with no value); dielectric constant κ 4% low and 23% (13 cases, and 1 with no value). Over amorphous materials of all sorts, they were 1% high and 2% for 50 bond lengths, and 1% high and 13% for 53 coordination numbers. The index did no better than predicting no change. No formation energy or thermal conductivity was compared.", "properties": {"Young's modulus": {"bar": "missed, with an error in a change of 31%, against a bar of 22% and 143% for predicting no change", "least_change_taken_as_resolved": "37%"}, "dielectric constant κ": {"bar": "missed, with an error in a change of 23%, against a bar of 15% and 40% for predicting no change", "least_change_taken_as_resolved": "27%"}, "mean bond length": {"bar": "missed, with an error in a change of 2.7% among films, against a bar of 2% and 22% for predicting no change", "least_change_taken_as_resolved": "4%"}, "mean coordination number": {"bar": "missed, with an error in a change of 13% (15% among films), against a bar of 10% and 69% for predicting no change", "least_change_taken_as_resolved": "17%"}}, "failed": {"refractive index": "an error in a change of 76%, against a bar of 3.5% and 18% for predicting no change"}}, "density_g_per_cm3": {"mean": 2.197, "standard_error": 0.0, "cells": 6}, "youngs_modulus_gpa": {"mean": 149.736, "standard_error": 4.728, "cells": 6}, "mean_coordination": {"mean": 3.461, "standard_error": 0.016, "cells": 6}, "mean_bond_length_angstrom": {"mean": 1.675, "standard_error": 0.003, "cells": 6}, "formation_energy_ev_per_atom": {"mean": -0.007, "standard_error": 0.012, "cells": 6}, "pressure_gpa": {"mean": 3.47, "standard_error": 0.659, "cells": 6}, "reuss_lower_bound_on_youngs_modulus_gpa": 124.014, "neighbours": {"C": {"C": {"number": 2.289, "median_distance_angstrom": 1.472}, "H": {"number": 0.524, "median_distance_angstrom": 1.093}, "Si": {"number": 0.629, "median_distance_angstrom": 1.886}}, "H": {"C": {"number": 0.921, "median_distance_angstrom": 1.093}, "Si": {"number": 0.083, "median_distance_angstrom": 1.475}}, "O": {"Si": {"number": 2.0, "median_distance_angstrom": 1.644}}, "Si": {"C": {"number": 2.134, "median_distance_angstrom": 1.886}, "H": {"number": 0.161, "median_distance_angstrom": 1.475}, "O": {"number": 0.661, "median_distance_angstrom": 1.644}, "Si": {"number": 1.054, "median_distance_angstrom": 2.353}}}, "notes_on_the_results": {"remarks": ["Cell 1 gave no response to a field. Its gap in r²SCAN is under 0.25 eV, which is too narrow for a finite field.", "Cell 2 gave no response to a field. Its gap in r²SCAN is under 0.25 eV, which is too narrow for a finite field.", "Cell 3 gave no response to a field. The electrons didn't reach self-consistency.", "Cell 4 gave no response to a field. Its gap in r²SCAN is under 0.25 eV, which is too narrow for a finite field.", "HSE06's highest filled and lowest empty levels at Γ, which may be a defect's, lie 0.48, 0.19, 0.40, 0.23 eV apart in the cells. It puts the six levels on each side of the gap 0.50 eV further apart, on average, than r²SCAN does."]}, "run_times": ["melt and quenches on learned NEPs in LAMMPS, and an anneal on PET-MAD-S 1.6, 6 runs (123 to 126 atoms): 6,623 to 7,462 s each on 4 vCPUs (AMD EPYC).", "r²SCAN+rVV10 relaxation in VASP, 6 runs (123 to 126 atoms): 415 to 905 s each on 16 vCPUs (AMD EPYC, Intel Xeon).", "a step, with no result, 4 runs: 58 to 7,009 s each on 16 vCPUs (AMD EPYC, Intel Xeon).", "r²SCAN+rVV10 elastic constants in VASP, 6 runs (123 to 126 atoms): 597 to 1,417 s each on 16 vCPUs (AMD EPYC, Intel Xeon).", "HSE06 levels in VASP, 4 runs (123 to 126 atoms): 83 to 623 s each on 16 vCPUs (AMD EPYC, Intel Xeon).", "r²SCAN optical spectrum in VASP, 4 runs (123 to 126 atoms): 438 to 669 s each on 16 vCPUs (AMD EPYC, Intel Xeon)."]}